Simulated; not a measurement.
{"formula": "Gd2Cl5", "space_group": "P2_1/m", "property": "band gap", "method": {"name": "HSE06, without phonons or spin–orbit coupling", "program": "dft", "known_error": "In our tests on 150 semiconductors to which it gave 1 to 4 eV, HSE06 missed the measured gap by 0.3 eV on average, and was up to about 1 eV too narrow in ionic ones."}, "notes": ["The least direct gap is taken within one spin.", "HSE06's band edges were sought on its k-mesh, at points where the ground state's bands lie at or near their edges, and where its own levels pointed to a narrower gap. So a place that symmetry doesn't fix is usually taken from those bands, and is only rough.", "HSE06 with spin–orbit coupling isn't set up here for magnets.", "Coordinates of k are in the reciprocal axes of the conventional cell.", "The remaining notes are on the crystal's structure and ground state.", "r²SCAN+rVV10 can choose the wrong magnetic order, or give one to a crystal that really has none."], "caution": "The crystal's structure or ground state is in some doubt; see the notes after the results.", "values": {"band_gap_eV": 1.36, "gap_type": "between opposite spins", "valence_top_at": "near k = (0, 0.3, 0.5)", "conduction_bottom_at": "Γ", "least_direct_gap_eV": 1.47, "least_direct_gap_at": "zone-boundary point k = (0.5, 0, 0.5)", "band_gap_with_spin_orbit_eV": null}, "structure": {"cell": {"a": 7.209, "b": 3.895, "c": 12.314, "beta": 88.71}, "sites": [["Gd", "2e", 0.0744, 0.25, 0.1617], ["Gd", "2e", 0.5749, 0.25, 0.6597], ["Cl", "2e", 0.1459, 0.25, 0.9299], ["Cl", "2e", 0.3116, 0.25, 0.4883], ["Cl", "2e", 0.6677, 0.25, 0.2716], ["Cl", "2e", 0.6539, 0.25, 0.8801], ["Cl", "2e", 0.9554, 0.25, 0.6779]], "relaxed_in": "r²SCAN+rVV10", "starting_structure": "a calculated one, made by putting other elements into a structure from the Materials Project or the Crystallography Open Database and relaxing it with the learned potential PET-OMat"}, "ground_state": {"method": "r²SCAN+rVV10", "program": "dft", "energy_above_hull_meV_per_atom": 0, "band_gap_eV": 0.53, "magnetic_order": "ferromagnetic", "kind_of_order_is_decided_in_this_method": false}, "notes_on_the_results": {"notes": ["The valence top is in the majority spin, and the conduction bottom in the other.", "The remaining notes are on the crystal's structure and ground state.", "The crystal's strongest bonds, judged by their lengths, formed layers before its relaxation, and now form a three-dimensional network.", "The magnetic order is undecided, since the lowest states are too close to rank with confidence."]}, "run_times": {"this_property": ["HSE06 single point with band energies (14 atoms, 30 k-points, bands at 8 k-points, spin-polarised): 44 s on 16 vCPUs (AMD EPYC 9R45)."]}}